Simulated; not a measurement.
{"formula": "C14H18Cl2HgN2", "space_group": "P-4b2", "property": "Bader charges", "method": {"name": "r²SCAN+rVV10, with Bader's analysis of the density", "program": "our DFT code", "known_error": "In our tests on over 100 crystals, our DFT code's and VASP's mean charges of an element differed by 0.01 e in the median, and by about 0.3 e at most, in perchlorates, where our DFT code's match a calculation with all the electrons."}, "notes": ["Sites are numbered by element in the order of the structure's list, and are given only where an element's atoms differ by 0.05 e or more.", "A Bader charge is not an oxidation state: in a salt it's usually smaller, and in an alloy it also counts how the atoms share the space.", "Our own script averages the atoms' charges, and gives any maximum of the density on a bond between two like atoms of a non-metal or metalloid to those atoms.", "The values leave out spin–orbit coupling.", "The remaining notes are on the crystal's structure and ground state.", "The gap in r²SCAN+rVV10 is typically 20 to 30% too narrow, by our tests."], "structure": {"cell": {"a": 14.021, "c": 3.855}, "sites": [["N", "4g", 0.1148, 0.6148, 0], ["H", "4g", 0.3079, 0.8079, 0], ["H", "8i", 0.0221, 0.713, 0.2074], ["H", "8i", 0.1243, 0.9215, 0.0366], ["H", "8i", 0.0986, 0.1974, 0.5991], ["H", "8i", 0.0741, 0.8708, 0.4149], ["Hg", "2c", 0, 0.5, 0], ["C", "4g", 0.2532, 0.7532, 0], ["C", "8i", 0.0944, 0.7024, 0.1144], ["C", "8i", 0.1276, 0.1378, 0.748], ["C", "8i", 0.1621, 0.7747, 0.1207], ["Cl", "4h", 0.3998, 0.8998, 0.5]], "relaxed_in": "r²SCAN+rVV10", "starting_structure": "a measured one from the Crystallography Open Database"}, "values": {"mean_charges_e": {"N": -1.31, "H": 0.05, "Hg": 0.98, "C": 0.14, "Cl": -0.65}, "charges_of_unlike_sites_e": {"H1": 0.12, "H2": 0.1, "H3": 0.02, "H4": 0.05, "H5": 0.01, "C1": -0.04, "C2": 0.52, "C3": -0.02, "C4": 0.01}, "mean_basin_volumes_Å3": {"N": 13.1, "H": 6.9, "Hg": 19.2, "C": 10.3, "Cl": 29.6}}, "ground_state": {"method": "r²SCAN+rVV10", "program": "our DFT code", "energy_above_hull_meV_per_atom": 165, "magnetic_order": "none"}, "run_times": {"this_property": ["Our DFT code, r²SCAN+rVV10 single point with Bader charges (74 atoms, 48 k-points): 29 s on 16 vCPUs (AMD EPYC)."]}}